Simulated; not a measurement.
{"formula": "MnPd7Te2", "space_group": "I4/mmm", "property": "magnetic ground state among collinear orders", "method": {"name": "r²SCAN", "program": "dft", "known_error": "On metals of V to Ni other than oxides and halides in our tests, it told rightly whether a magnet has a net moment or is an antiferromagnet in 82 of 96, made strong magnets' net moments 14% too large on average, and gave moments to 13 of 22 that have no magnetic order. Its competing phases and elements may have used any of our builds. Put on one zero, their energies agreed within 0.13 meV per atom in nine of ten, but about one magnetic run in fifty ended in another state."}, "notes": ["The moments are spins alone, and a site's is that within a sphere whose radius is about 0.4 of its atom's shortest bond.", "A label such as Pd1 counts that element's sites, in the structure's order.", "The values with spin–orbit coupling rest on a further run, with no atom moved and the spins started along c. All the others leave it out.", "The polarisation is averaged over about 0.1 eV.", "Moments that are too large can reverse the polarisation's sign, as they do in iron.", "In our tests r²SCAN made most magnetic metals' net moments too large, a few by over half. A weak moment can be several times too large, and even a large one may not be real."], "caution": "Some of these results are doubtful; see the notes after them.", "structure": {"cell": {"a": 3.998, "c": 22.26}, "sites": [["Mn", "2a", 0, 0, 0], ["Pd", "2b", 0, 0, 0.5], ["Pd", "4d", 0, 0.5, 0.25], ["Pd", "8g", 0, 0.5, 0.0857], ["Te", "4e", 0, 0, 0.3345]], "relaxed_in": "r²SCAN", "starting_structure": "a calculated one from the Alexandria database"}, "values": {"magnetic_order": "ferromagnetic", "kind_of_order_is_decided_in_this_method": false, "net_moment_μB_per_formula_unit": 4.77, "magnetisation_T": 0.31, "site_moments_μB": {"Mn": 4.28, "Pd1": 0.12, "Pd3": 0.08}, "spin_polarisation_at_fermi_level_percent": 17, "with_spin_orbit": {"sizes_of_spin_moments_μB": {"Mn": 4.29}, "net_spin_moment_μB_per_formula_unit": 4.83}, "without_it_on_the_same_k_points": {"sizes_of_spin_moments_μB": {"Mn": 4.29}, "net_spin_moment_μB_per_formula_unit": 4.84}, "list_of_orders": [{"order": "parallel spins", "energy_meV_per_magnetic_atom": 0}, {"order": "spins opposed in half of the Mn–Mn pairs at 4.00 Å and 1/4 at 11.48 Å", "energy_meV_per_magnetic_atom": 6.5}, {"order": "spins opposed in half of the Mn–Mn pairs at 4.00 Å and half at 11.48 Å", "energy_meV_per_magnetic_atom": 8.5}, {"order": "spins opposed in none of the Mn–Mn pairs at 4.00 Å and all at 11.48 Å", "energy_meV_per_magnetic_atom": 12.5}, {"order": "spins opposed in all of the Mn–Mn pairs at 4.00 Å and half at 11.48 Å", "energy_meV_per_magnetic_atom": 42}]}, "ground_state": {"method": "r²SCAN", "program": "dft", "energy_above_hull_meV_per_atom": 43}, "notes_on_the_results": {"notes": ["By their coarse meshes of k-points, the list's energies can be several meV off.", "The magnetic order is undecided, since the lowest states are too close to rank with confidence. One of them has opposed spins and no net moment, and the values are for another.", "This is the lowest state found from five collinear starts. The list's distances and energies, per Mn, are from rougher runs with fewer k-points, on the structure relaxed from parallel spins. With the two compared states relaxed and with the full k-points, the best other state (spins opposed in half of the pairs at 4.00 Å and half at 11.48 Å) lies 2.3 meV per Mn higher.", "By our own fit to the orders' energies, the couplings compete. So a non-collinear order, which this search leaves out, is likely to be lower."]}}